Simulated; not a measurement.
{"formula": "Pu3Pb", "space_group": "Pm-3m", "property": "Bader charges", "method": {"name": "r²SCAN, with Bader's analysis of the density", "program": "our DFT code", "known_error": "In our tests on over 100 crystals, our DFT code's and VASP's mean charges of an element differed by 0.01 e in the median, and by about 0.3 e at most, in perchlorates, where our DFT code's match a calculation with all the electrons."}, "notes": ["A Bader charge is not an oxidation state: in a salt it's usually smaller, and in an alloy it also counts how the atoms share the space.", "Our own script averages the atoms' charges, and gives any maximum of the density on a bond between two like atoms of a non-metal or metalloid to those atoms.", "Electrons between the atoms, as in an electride, count as an atom's unless the density has a maximum there.", "The values leave out spin–orbit coupling.", "The remaining notes are on the crystal's structure and ground state.", "A partly filled 5f shell has several states in r²SCAN, and a calculation can end in one that is up to 0.1 eV per atom above the lowest, with another gap and another ranking of the magnetic orders. In our tests, r²SCAN's volumes for metals with moments on plutonium ran from 6% too small to 10% too large.", "The ground state's moments on plutonium are the spins alone, without the orbital moments that spin–orbit coupling brings. The real moments on plutonium, and their order, may be quite different, and in many such metals they vanish.", "DFT can miss strong correlation in the 5f bands of plutonium, so the real states at the Fermi level may be quite different.", "r²SCAN can give a metal moments that are too large, or that the real one lacks, and can choose the wrong order."], "caution": "The crystal's structure or ground state is in some doubt; see the notes after the results.", "structure": {"cell": {"a": 4.816}, "sites": [["Pu", "3c", 0, 0.5, 0.5], ["Pb", "1a", 0, 0, 0]], "relaxed_in": "r²SCAN", "starting_structure": "a measured one from the Crystallography Open Database"}, "values": {"mean_charges_e": {"Pu": 0.5, "Pb": -1.51}, "mean_basin_volumes_Å3": {"Pu": 25.9, "Pb": 33.9}}, "ground_state": {"method": "r²SCAN", "program": "our DFT code", "energy_above_hull_meV_per_atom": 0, "magnetic_order": "ferromagnetic"}, "notes_on_the_results": {"notes": ["The remaining notes are on the crystal's structure and ground state.", "Its volume ends 5% larger than in the measured structure from which it began, which is beyond the usual error.", "Spin–orbit coupling takes the ground state's density of states at the Fermi level from 2.31 to 1.11 per eV per atom. So large a change may come from a sharp peak, and is then unreliable."]}, "run_times": {"this_property": ["Our DFT code, r²SCAN single point with Bader charges (4 atoms, 2,048 k-points, spin-polarised): 50 s on 4 vCPUs (AMD EPYC)."]}}